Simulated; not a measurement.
{"formula": "SeCl4", "space_group": "C2/c", "property": "relaxed structure and ground state", "method": {"name": "revPBE", "program": "dft", "in_general": "The crystal is relaxed with density functional theory in a plane-wave PAW code, using revPBE, a GGA functional, with spin. DFT starts from a learned potential's guess (PET-MAD or PET-OMat) where that lies near the starting structure, and from the starting structure too where the guess goes far. A few collinear magnetic orders are tried wherever a moment survives, and the relaxation keeps the starting symmetry unless such an order lowers it. All this is at 0 K, for perfectly ordered crystals, without zero-point energy, spin–orbit coupling, a Hubbard U or long-range dispersion forces."}, "caution": "Some of these results are doubtful; see the notes after them.", "values": {"volume_Å3_per_atom": 50.61, "density_g_per_cm3": 1.45, "formation_energy_eV_per_atom": -0.32, "band_gap_eV": 3.19, "least_direct_gap_eV": 3.19, "magnetic_order": "none"}, "structure": {"cell": {"a": 20.425, "b": 11.198, "c": 20.422, "beta": 119.9}, "sites": [["Se", "8f", 0.0171, 0.2847, 0.3628], ["Se", "8f", 0.12, 0.4463, 0.7946], ["Cl", "8f", 0.0149, 0.4641, 0.8472], ["Cl", "8f", 0.0156, 0.0857, 0.3538], ["Cl", "8f", 0.0636, 0.296, 0.094], ["Cl", "8f", 0.1219, 0.2956, 0.4752], ["Cl", "8f", 0.1105, 0.2472, 0.7911], ["Cl", "8f", 0.1037, 0.3027, 0.2887], ["Cl", "8f", 0.1896, 0.4572, 0.7386], ["Cl", "8f", 0.2163, 0.4572, 0.9128]], "relaxed_in": "revPBE", "starting_structure": "a measured one from the Crystallography Open Database", "before_relaxation": {"space_group": "C2/c", "cell": {"a": 16.548, "b": 9.81, "c": 15.029, "beta": 116.95}, "sites": [["Se", "8f", 0.0031, 0.2327, 0.3896], ["Se", "8f", 0.1404, 0.4714, 0.8175], ["Cl", "8f", 0.0012, 0.486, 0.8734], ["Cl", "8f", 0.0019, 0.0126, 0.3757], ["Cl", "8f", 0.1036, 0.2456, 0.0665], ["Cl", "8f", 0.114, 0.2448, 0.5376], ["Cl", "8f", 0.1299, 0.2492, 0.8092], ["Cl", "8f", 0.1309, 0.2475, 0.3143], ["Cl", "8f", 0.2363, 0.4841, 0.7573], ["Cl", "8f", 0.239, 0.4748, 0.9737]]}}, "measured": ["The calculation began from the structure of COD 7221331 (Zeitschrift für Naturforschung B 36, 1516, 1981)."], "notes_on_the_results": {"notes": ["Relaxed SeCl₄: space group C2/c, 40 atoms in the primitive cell, 50.61 Å³ per atom, 1.45 g/cm³", "Neighbours: Se1 and Se2 have 6 Cl (3 at 2.23 to 2.24 and 3 at 2.83 to 2.85 Å) [SeCl₃ trigonal pyramid]. Cl1 and Cl6 have 3 Se at 2.83 to 2.85 Å. Cl2, Cl3, Cl4, Cl5, Cl7 and Cl8 have 1 Se at 2.23 to 2.24 Å.", "The strongest bonds, judged by their lengths, form separate Se₄Cl₁₆ groups, and the shortest contact between those is Cl–Cl at 4.66 Å.", "DFT ends in this structure from a learned potential's guess, which lay near the starting structure.", "Formation energy: −0.320 eV per atom, from trigonal Se (space group P3_121) and Cl₂ molecules.", "Magnetism: no moments survive from a start with parallel spins.", "Band gap (revPBE): 3.19 eV, direct, at a point near k = (0, 0.49, 0). The valence bands are as high at the zone-boundary point k = (0.5, 0.5, 0), to within 0.01 eV. The conduction bands are as low at the zone-boundary point k = (0.5, 0.5, −0.5), to within 0.01 eV. Here k is in the reciprocal axes of the conventional cell."], "on_the_method": {"caveats": ["Its layers, chains or molecules are all but unbound in this functional, so its volume probably depends on where the relaxation stopped."]}}, "run_times": {"this_calculation": ["The learned potential PET-MAD, first guess at the structure, which DFT may not use (40 atoms): 12 s on 4 vCPUs (AMD EPYC).", "revPBE single point (40 atoms, 15 k-points, spin-polarised): 18 s on 16 vCPUs (Intel Xeon).", "revPBE relaxation, 3 runs (40 atoms): from 20 s (9 k-points, 2 steps) to 3.1 min (15 k-points, 22 steps) on 16 vCPUs (Intel Xeon), summing to 3.9 min.", "revPBE single point with band energies, 3 runs (40 atoms, 9 k-points): from 20 s (bands at 15 k-points) to 31 s (bands at 30 k-points) on 16 vCPUs, summing to 73 s.", "Together these used 87 vCPU-minutes."]}}